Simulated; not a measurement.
{"formula": "BiF3", "space_group": "P-3c1", "property": "surface energy and band edges", "of": {"face": "(0 0 0 1)", "termination": "3 F, with F at 0.73 Å beneath it as cut"}, "method": {"name": "r²SCAN on a slab", "program": "dft"}, "notes": ["The cut breaks 14.0 Bi–F (2.40 Å) bonds per nm², for the two new faces together.", "The slab is bare and stoichiometric. A learned potential (PET-OMat) chose its cut and starting positions, from which r²SCAN relaxed it, with its middle held.", "The values leave out spin–orbit coupling.", "The remaining notes are on the crystal's structure and ground state.", "Without spin–orbit coupling, the gap in r²SCAN of a compound of Pb, Bi or Po can be far wider than the real one, as it is in PbTe and Bi₂Te₃.", "With spin–orbit coupling a gap in r²SCAN is usually too narrow, so it needn't be nearer the real one than the gap without."], "caution": "Some of these results are doubtful; see the notes after them.", "values": {"surface_energy_J_per_m2": null, "ionisation_energy_eV": null, "electron_affinity_eV": null}, "structure": {"cell": {"a": 7.042, "c": 7.173}, "sites": [["Bi", "6f", 0.3456, 0, 0.25], ["F", "2a", 0, 0, 0.25], ["F", "4d", "1/3", "2/3", 0.1811], ["F", "12g", 0.0644, 0.3749, 0.9203]], "relaxed_in": "r²SCAN", "starting_structure": "a calculated one from the Materials Cloud three-dimensional crystals database, as copied in the data set Massive Atomic Diversity", "slab": {"atoms": 72, "thickness_A": 21.5, "surface_cell": {"a": 7.04, "b": 7.04, "gamma": 120.0}}}, "ground_state": {"method": "r²SCAN", "program": "dft", "energy_above_hull_meV_per_atom": 11, "magnetic_order": "none"}, "notes_on_the_results": {"notes": ["More than 3.5 Å below the face, neighbouring atoms move 0.6 Å against each other as the slab relaxes, so it may no longer be a piece of this crystal. So its figures are unreliable, and none is given as a value.", "The remaining notes are on the crystal's structure and ground state.", "The crystal lies 11 meV per atom above another structure of this formula, in space group Pnma."], "on_the_method": {"known_error": "None applies, since it gives no value."}}, "run_times": {"this_property": ["The learned potential PET-OMat, first guess at the structure, which DFT may not use (24 atoms): 7 s on 4 vCPUs (Intel Xeon).", "The learned potential PET-OMat, screening and relaxations of candidate slabs, 3 runs (at most 128 atoms): from 71 s (1 face) to 8.8 min (12 faces) on 16 vCPUs, summing to 13 min.", "r²SCAN relaxation in a fixed cell, 6 runs (cell with vacuum): from 14 s (48 atoms, 9 k-points, 5 steps) to 2.0 min (120 atoms, 6 k-points, 11 steps) on 16 vCPUs (AMD EPYC), summing to 4.7 min.", "r²SCAN single point, 5 runs: from 11 s (24 atoms, 36 k-points) to 25 s (48 atoms, 4 k-points, cell with vacuum) on 4 vCPUs (AMD EPYC), summing to 88 s.", "r²SCAN single point, 6 runs (cell with vacuum): from 12 s (48 atoms, 9 k-points) to 53 s (120 atoms, 6 k-points) on 16 vCPUs (AMD EPYC), summing to 2.2 min.", "r²SCAN single point with band energies, 3 runs (cell with vacuum): from 25 s (72 atoms, 9 k-points, bands at 8 k-points) to 2.1 min (120 atoms, 6 k-points, bands at 17 k-points) on 16 vCPUs (AMD EPYC), summing to 3.1 min.", "r²SCAN single point with band energies, 2 runs (24 atoms, bands at 1 k-point): 8 s (18 k-points) and 8 s (3×3×3 k-mesh) on 4 vCPUs (AMD EPYC).", "HSE06 single point with band energies (24 atoms, 18 k-points, bands at 4 k-points): 28 s on 16 vCPUs (AMD EPYC).", "HSE06 single point, 2 runs (4 k-points, cell with vacuum): 47 s (48 atoms) and 95 s (72 atoms) on 16 vCPUs (AMD EPYC).", "Together these used 6.9 vCPU-hours.", "These runs were for 3 cuts of its faces together."]}}